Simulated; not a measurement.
{"formula": "TlBF4", "space_group": "Pnma", "property": "orbital make-up of the electronic states", "method": {"name": "r²SCAN, with Löwdin's projections of the states", "program": "our DFT code", "known_error": "In our tests on 61 crystals, our DFT code and VASP agreed within 0.05 eV on a centre and 1 point on a share nine times in ten, but another choice of orbitals often changes a share by 10 to 60% of itself, and typically moves a centre by 0.1 eV, or by 0.3 for an early metal's d and 0.7 for a metal's p."}, "notes": ["Our DFT code projects the states on free atoms' orbitals, made orthogonal by Löwdin's method, and our own script averages over energy, so counts and shares are approximate.", "A shell's centre is the mean energy of the middle 80% of its filled states, over all its element's atoms, and its marks are the means around their 10% and 90% points. Its count includes its share of the bonds, so a formally empty shell has one too.", "What a shell has below the lowest energy that is counted, as in the 2s bands of N, O and F, is left out, so its count can be short.", "Energies are from the valence-band top, and states are counted down to −12 eV, or −17 for Tl 6s. A shell may have gaps between its marks, so its centre is a mean and needn't be a level. Weight in a distant band can pull a mark far out, and the centre too.", "The shares of the highest filled and the lowest empty state are means over any states that are degenerate with them. Those within 0.3 eV can differ, since a flatter band nearby can outweigh that state.", "The rest of the states lies in shells that aren't named, such as most elements' outer s, or in no orbital, as between the atoms.", "These states are calculated without spin–orbit coupling, which would split Tl 6p.", "The remaining notes are on the crystal's structure and ground state.", "Without spin–orbit coupling, the gap in r²SCAN of a halide of Tl or Pb is typically about 10% too narrow.", "With spin–orbit coupling a gap in r²SCAN is usually too narrow, so it needn't be nearer the real one than the gap without."], "structure": {"cell": {"a": 9.136, "b": 5.56, "c": 7.265}, "sites": [["Tl", "4c", 0.1839, 0.25, 0.1653], ["B", "4c", 0.0655, 0.25, 0.6914], ["F", "4c", 0.1807, 0.25, 0.5641], ["F", "4c", 0.4305, 0.25, 0.8968], ["F", "8d", 0.0778, 0.0444, 0.8044]], "relaxed_in": "r²SCAN", "starting_structure": "a measured one from the Crystallography Open Database"}, "values": {"filled_shells": {"Tl 6s": {"electrons_per_atom": 1.9, "centre_eV": -0.95, "lower_mark_eV": -3.8, "upper_mark_eV": -0.1}, "Tl 6p": {"electrons_per_atom": 0.3, "centre_eV": -3.38, "lower_mark_eV": -6.0, "upper_mark_eV": -1.9}, "B 2p": {"electrons_per_atom": 0.8, "centre_eV": -5.36, "lower_mark_eV": -5.5, "upper_mark_eV": -4.7}, "F 2p": {"electrons_per_atom": 5.5, "centre_eV": -3.17, "lower_mark_eV": -5.9, "upper_mark_eV": -1.6}}, "shares_within_0.3_eV_of_the_valence_band_top_percent": {"Tl 6s": 70, "F 2p": 28, "the rest": 1}, "shares_within_0.3_eV_of_the_conduction_band_bottom_percent": {"Tl 6p": 87, "F 2p": 2, "B 2p": 1, "the rest": 10}, "shares_of_the_highest_filled_state_percent": {"Tl 6s": 63, "F 2p": 35, "B 2p": 1, "the rest": 1}, "shares_of_the_lowest_empty_state_percent": {"Tl 6p": 88, "F 2p": 1, "the rest": 10}}, "ground_state": {"method": "r²SCAN", "program": "our DFT code", "energy_above_hull_meV_per_atom": 0, "magnetic_order": "none"}, "run_times": {"this_property": ["Our DFT code, r²SCAN single point with density of states (24 atoms, 60 k-points, 480-point k-mesh for the density of states): 33 s on 16 vCPUs (AMD EPYC)."]}}